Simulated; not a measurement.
{"formula": "YSc2Au4Si4", "space_group": "Immm", "property": "optical response and colour of a metal", "method": {"name": "r²SCAN", "program": "dft", "known_error": "In our tests on 21 metals, its reflectance near 633 nm missed the measured one by 4 percentage points in the median, but by 19 to 28 in copper, TiN and AuAl₂, and in an earlier test by 38 in VN."}, "notes": ["The spectrum is that of independent particles, without local fields or spin–orbit coupling. The free electrons' damping isn't calculated, but taken as 0.1 eV. The transitions between bands are smeared by 0.1 eV, and their lifetimes, which would smooth peaks and dips, are left out.", "A reflectance is a flat surface's at normal incidence, and the colour is that of its mirror reflection in daylight. They and ε are means over polarisations. The film is free-standing and has that mean ε, and the sunlight is AM1.5G. The sphere is far smaller than the wavelength, and a value for a range is a mean over photon energy. The dip is the lowest clear local minimum from 390 to 750 nm, and its place is only rough.", "r²SCAN puts the filled d bands of Au too high, so any transitions from them begin too low, in a true metal by some tenths of an eV.", "The lowest plasmon is taken as the first energy at which ε₁ rises through zero with an ε₂ under 2, or under 5 if that zero is sharp. The strongest peak of energy loss can lie far higher. Over 8 eV ε₁ often grazes zero, so the plasmon can be many eV wide, and another zero could have counted. Its energy hasn't been tested against measurement."], "structure": {"cell": {"a": 4.109, "b": 6.907, "c": 13.818}, "sites": [["Y", "2a", 0, 0, 0], ["Sc", "4j", 0.5, 0, 0.3787], ["Au", "8l", 0, 0.2964, 0.3341], ["Si", "4h", 0, 0.172, 0.5], ["Si", "4i", 0, 0, 0.221]], "relaxed_in": "r²SCAN", "starting_structure": "a calculated one from the Open Quantum Materials Database"}, "values": {"unscreened_plasma_energy_of_free_electrons_eV": 2.78, "least_unscreened_plasma_energy_over_polarisations_eV": 1.96, "polarisation_of_plasmon_and_onset": "along a", "lowest_plasmon_eV": 15.45, "interband_onset_eV": null, "reflectance_percent": {"450 nm": 47, "550 nm": 52, "633 nm": 51, "650 nm": 51}, "permittivity_at_633_nm": {"ε1": 9.0, "ε2": 23}, "dip_in_reflectance": {"wavelength_nm": 450, "reflectance_percent": 47}, "interband_ε2": {"0.5 eV": 41, "0.75 eV": 21, "1 eV": 20, "1.25 eV": 20, "1.5 eV": 22, "2 eV": 23, "3 eV": 18, "5 eV": 8.8}, "colour_CIELAB": {"L*": 77, "a*": -1, "b*": 3, "C*": 3}, "sunlight_absorbed_by_an_opaque_piece_percent": 48, "daylight_through_a_10_nm_film_percent": 20, "width_of_hyperbolic_range_eV": 0.0, "absorption_of_a_small_sphere_in_water_um2_per_um3": {"400 to 700 nm": 12, "700 to 1350 nm": 4.4}, "mean_interband_ε2_from_800_to_2500_nm": 23}, "ground_state": {"method": "r²SCAN", "program": "dft", "energy_above_hull_meV_per_atom": 18, "magnetic_order": "none"}, "notes_on_the_results": {"notes": ["The free electrons' plasma energy is 2.78 eV (3.7 along a, 2.4 along b and 2.0 along c). The plasmon is given for light polarised along a, where the crystal conducts best. That polarisation's ε₁ first rises through zero at 1.11 eV, but with an ε₂ of 17 that is too damped to count as a plasmon. The lowest zero that is sharp, or has little loss, is the plasmon at 15.45 eV.", "For light polarised along a, the ε₂ of the transitions between bands is already over 1 at 0.3 eV, the lowest energy that is looked at, so no onset is given. A clear window, in which it stays under 1 just above the plasmon, is looked for only where the plasmon lies under 5 eV.", "At 633 nm, depending on the polarisation, it reflects 50% along a, 49% along b and 55% along c, a contrast of 6 points.", "The absorption of a small sphere of it in water has no strong, clear peak between 0.5 and 5 eV, but rises to 60 μm² per μm³ by 5 eV. The sphere's plasmon needs ε₁ near −3.5 and a small ε₂.", "From 0.3 eV, the lowest energy that is looked at, to 1.11 eV, ε₁ is negative for one polarisation and positive for another, and that is the widest of several such stretches. But to count as hyperbolic it has to be larger in size than ε₂ in both, and no such range is 0.05 eV wide. Within that stretch it comes nearest at 0.68 eV, where ε is −25 + 36i along a, 12 + 17i along b and 17 + 23i along c."]}, "run_times": {"this_property": ["r²SCAN single point with independent-particle optics (11 atoms, 432 k-points, 136 bands, k·p interpolation between the k-points): 2.6 min on 4 vCPUs (AMD EPYC)."]}}